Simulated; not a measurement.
{"formula": "FeBr2", "space_group": "P-3m1", "property": "the electronic and static permittivities, Born charges and optical vibrations at Γ", "method": {"name": "the dielectric response, starting from the crystal as relaxed in r²SCAN+D3", "program": "our DFT code", "run_in": "r²SCAN+D3, with HSE06's ε∞", "as_run": ["Our DFT code calculated the vibrations at Γ and the Born charges in r²SCAN+D3, from the forces and the Berry phases with atoms moved, for the relaxed crystal, in its magnetic order and averaged over that order's domains. Perturbation theory here doesn't take that functional with spin, so the electronic permittivity is HSE06's, on the same structure. In our tests HSE06's electronic permittivity was 5% below the measured one in MnO, and 7 to 25% below PBEsol+U's in four oxides."], "by_quantity": ["birefringence: HSE06, on the structure from r²SCAN+D3, of the electrons alone, at long wavelengths; in size", "electronic permittivity: HSE06, on the structure from r²SCAN+D3", "refractive index: HSE06, on the structure from r²SCAN+D3, of the electrons alone, at long wavelengths"], "in_general": "Perturbation theory gives the electronic permittivity and, except in most magnets, the Born charges. Where it can't take the ground state's functional, another stands in. Harmonic vibrations give the ions' part. Against measurements, r²SCAN's electronic permittivity was typically 5% off (HSE06's 2%), at worst 31% high or 66% low, and the top frequency 3%. Across 120 crystals, r²SCAN's static permittivity was typically 4% off below 20, and 21% above. Our DFT code gives the electrons' response and force constants. A repeat uses VASP. Our own scripts take slopes where runs give only forces or Berry phases, impose symmetry and sum rules, find the modes, and apply Gonze and Lee's formulas."}, "notes": ["Our DFT code calculated the vibrations at Γ and the Born charges in r²SCAN+D3, from the forces and the Berry phases with atoms moved, for the relaxed crystal, in its magnetic order and averaged over that order's domains. Perturbation theory here doesn't take that functional with spin, so the electronic permittivity is HSE06's, on the same structure. In our tests HSE06's electronic permittivity was 5% below the measured one in MnO, and 7 to 25% below PBEsol+U's in four oxides."], "caution": "Some of these results are doubtful; see the notes after them.", "values": {"electronic_permittivity": "3.95 (in HSE06, on the structure from r²SCAN+D3)", "static_permittivity": 25.3, "refractive_index": "1.988 (in HSE06, on the structure from r²SCAN+D3)", "birefringence": "0.214 (in HSE06, on the structure from r²SCAN+D3)", "lowest_optical_vibration_at_Γ_in_cm⁻¹": "93 (in r²SCAN+D3)", "highest_vibration_at_Γ_without_the_longitudinal_shift_in_cm⁻¹": "209 (in r²SCAN+D3)", "highest_vibration_at_Γ_with_the_longitudinal_shift_in_cm⁻¹": 442}, "structure": {"cell": {"a": 3.738, "c": 6.203}, "sites": [["Fe", "1a", 0, 0, 0], ["Br", "2d", "1/3", "2/3", 0.2385]], "relaxed_in": "r²SCAN+D3", "starting_structure": "a measured one from the Crystallography Open Database"}, "notes_on_the_results": {"notes": ["Electronic permittivity ε∞, with the ions held: 4.23 in the plane of a and b and 3.40 along c, with a mean of 3.95. Well below the gap and above the vibrations, the mean gives a refractive index of 1.988, and the birefringence is 0.214, with the lower index for a field along c.", "Born charges in e, as means over directions: Fe +5.00 (principal values +1.43, +6.78 and +6.78), Br −2.50 (principal values −3.39, −3.39 and −0.72).", "Static permittivity, with the ions free and the cell held: 35.8 in the plane of a and b and 4.14 along c, with a mean of 25.3. Of the 21.3 that the ions add to the mean, 21.1 comes from the vibration at 152 cm⁻¹ (kinetic energy 74% Fe and 26% Br). The polar vibrations' mean frequency, weighted by what each adds and taken over inverse squares, is 152 cm⁻¹.", "Optical vibrations at Γ, without the longitudinal shift, in cm⁻¹: 93 (×2), 152* (×2), 159, 209*. Those marked * are infrared-active. The lowest one's kinetic energy is 100% Br, and the highest one's 74% Fe and 26% Br. With the field that a long polar wave brings, the highest frequency in any direction is 442 cm⁻¹.", "For comparison, the crystal was relaxed again and calculated wholly in PBEsol, with a U of 3.5 eV on Fe, without dispersion forces. Its volume there is 5.5% larger. That gives a mean electronic permittivity of 4.17 and a static one of 6.94, with the lowest vibration at 91 cm⁻¹."], "on_the_method": {"caveats": ["D3's coefficients change steeply with this crystal's size, which may have given it a false cell, energy, modulus or magnetic order."]}}, "run_times": {"this_calculation": ["Our DFT code, r²SCAN+D3 finite-difference Γ-point phonons with their ground state, with its SCF unconverged (12 atoms, 96 k-points, spin-polarised): 6.0 min on 16 vCPUs (Intel Xeon).", "Our DFT code, r²SCAN+D3 finite-difference Γ-point phonons with their ground state (12 atoms, 96 k-points, spin-polarised): 15 min on 16 vCPUs (AMD EPYC).", "Our DFT code, r²SCAN+D3 single point with Berry-phase polarisation, 10 runs (12 atoms, 150 k-points, spin-polarised): 46 s to 14 min each on 16 vCPUs, summing to 1.7 h.", "Our DFT code, HSE06 single point (12 atoms, 30 k-points, spin-polarised): 15 min on 16 vCPUs (Intel Xeon).", "Our DFT code, HSE06 DFPT permittivity and Born charges with their ground state (12 atoms, 30 k-points, spin-polarised): 30 min on 32 vCPUs (AMD EPYC).", "Our DFT code, PBEsol+U single point, 4 runs (12 atoms, spin-polarised): from 4 s (18 k-points, light settings) to 9 s (30 k-points) on 4 vCPUs (AMD EPYC), summing to 25 s.", "Our DFT code, PBEsol+U search for the lowest filling of the orbitals, 2 runs (12 atoms, 9 k-points, spin-polarised, light settings): 3 to 15 s each on 4 vCPUs (AMD EPYC).", "Our DFT code, PBEsol+U relaxation (12 atoms, 30 k-points, spin-polarised, 12 steps): 61 s on 4 vCPUs (AMD EPYC).", "Our DFT code, PBEsol+U relaxation (12 atoms, 120 k-points, spin-polarised, 2 steps): 11 s on 16 vCPUs (AMD EPYC).", "Our DFT code, PBEsol+U single point with band energies, 2 runs (12 atoms, 120 k-points, spin-polarised): 7 s (bands at 20 k-points) and 20 s (bands at 78 k-points) on 16 vCPUs (AMD EPYC).", "Our DFT code, PBEsol+U DFPT Γ-point phonons, permittivity and Born charges with their ground state (12 atoms, 48 k-points, 64-point k-mesh for the field's response in a reduced basis, 240-point k-mesh for the sum of the electric susceptibility, spin-polarised): 8.8 min on 16 vCPUs (AMD EPYC).", "Together these used 55 vCPU-hours."]}}